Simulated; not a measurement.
{"formula": "CdP2", "space_group": "I4_122", "property": "lattice thermal conductivity", "of": {"temperature_K": 300}, "method": {"name": "the phonons' Boltzmann equation with three-phonon, four-phonon and isotope scattering, and wave-like tunnelling between branches, on forces from r²SCAN", "program": "The DFT code, phono3py 4.13 and FourPhonon 1.3, with our own scripts for the force constants", "known_error": "In our test of r²SCAN near 300 K on 44 crystals that are bonded in three dimensions, it lay typically 13% above single crystals' measured values and 50% above polycrystals', and one in ten was off by a factor of 2."}, "notes": ["The conductivity is a mean over directions, for the perfect lattice as it is at 0 K, whether or not that survives to this temperature.", "The force constants were fitted to the forces in 156 randomly displaced supercells, with Born charges found by perturbation theory with r²SCAN.", "The strongest bonds set the cubic forces' share, which says little of a loosely held atom.", "The carriers' medians are weighted by the heat that each mode carries, and that of the free path needn't be the product of the other two. These medians follow whichever modes still carry the heat, so more scattering can raise them.", "Branches are counted from the lowest at each wavevector.", "The phonons' mesh has 2,106 wavevectors, and a listed mode's share of the heat is that of all its equivalent wavevectors together. The modes nearest Γ also stand for the longer waves that the mesh misses, so their shares, and those of the lowest frequencies, depend on the mesh.", "Tunnelling between branches is in the conductivity, and is left out of the shares of the heat and of the medians.", "The grains' walls are taken to scatter every phonon. The values by axis within one grain include tunnelling.", "Wavevectors q are in the reciprocal axes of the conventional cell. After ≡ comes the shortest equivalent one."], "structure": {"cell": {"a": 7.75, "c": 4.481}, "sites": [["Cd", "4a", 0, 0, 0], ["P", "8f", 0.4234, 0.25, 0.125]], "relaxed_in": "r²SCAN", "starting_structure": "a calculated one from the Alexandria database"}, "values": {"conductivity_W_per_m_K": 5.2, "conductivity_by_axis_W_per_m_K": {"a": 4.3, "b": 4.3, "c": 7.0}, "isotopically_pure_conductivity_W_per_m_K": 5.3, "conductivity_in_100_nm_grains_W_per_m_K": 2.7, "conductivity_by_axis_within_one_100_nm_grain_W_per_m_K": {"a": 2.1, "b": 2.1, "c": 4.0}, "frequency_below_which_heat_is_carried_in_100_nm_grains_cm-1": {"50%": 57, "90%": 142}, "percent_of_heat_by_the_lowest_three_branches_in_100_nm_grains": 62, "lattice_thermal_diffusivity_mm2_per_s": 3.2, "isochoric_heat_capacity_MJ_per_m3_K": 1.63, "heat_carriers": {"median_free_path_nm": 100, "median_speed_km_per_s": 2.4, "median_lifetime_ps": 36, "percent_of_heat_capacity_that_carries_half_the_heat": 0.54}, "frequency_below_which_heat_is_carried_cm-1": {"50%": 35, "90%": 110}, "percent_of_heat_by_frequency_cm-1": {"0 to 20": 21, "20 to 40": 38, "40 to 60": 15, "60 to 80": 8, "80 to 100": 7, "100 to 120": 5, "120 to 140": 2, "140 to 160": 1, "over 160": 4}, "percent_of_heat_by_branch": {"1": 35, "2": 19, "3": 25, "4": 4, "5": 5, "6": 5, "7 to 18": 7}, "modes_that_carry_the_most_heat": [{"branch": 1, "at": "q = (1/9, 0, 1/13)", "equivalent_wavevectors": 8, "frequency_cm-1": 17, "speed_km_per_s": 2.5, "lifetime_ps": 260, "percent_of_heat": 5.9}, {"branch": 3, "at": "q = (1/9, 0, 0)", "equivalent_wavevectors": 4, "frequency_cm-1": 18, "speed_km_per_s": 3.8, "lifetime_ps": 200, "percent_of_heat": 5.3}, {"branch": 1, "at": "q = (1/9, 0, 0)", "equivalent_wavevectors": 4, "frequency_cm-1": 14, "speed_km_per_s": 2.9, "lifetime_ps": 240, "percent_of_heat": 4.0}, {"branch": 3, "at": "q = (0, 0, 1/13)", "equivalent_wavevectors": 2, "frequency_cm-1": 30, "speed_km_per_s": 5.1, "lifetime_ps": 95, "percent_of_heat": 3.0}, {"branch": 3, "at": "q = (1/9, 0, 1/13)", "equivalent_wavevectors": 8, "frequency_cm-1": 37, "speed_km_per_s": 4.7, "lifetime_ps": 35, "percent_of_heat": 3.0}, {"branch": 2, "at": "q = (1/9, 1/9, 1/13)", "equivalent_wavevectors": 8, "frequency_cm-1": 23, "speed_km_per_s": 2.4, "lifetime_ps": 150, "percent_of_heat": 2.9}, {"branch": 1, "at": "q = (2/9, 1/9, 0)", "equivalent_wavevectors": 8, "frequency_cm-1": 21, "speed_km_per_s": 2.9, "lifetime_ps": 120, "percent_of_heat": 2.9}, {"branch": 1, "at": "q = (2/9, 0, 1/13)", "equivalent_wavevectors": 8, "frequency_cm-1": 25, "speed_km_per_s": 2.2, "lifetime_ps": 150, "percent_of_heat": 2.1}], "heat_capacity_weighted_anharmonic_linewidth_percent_of_frequency": 1.6, "cubic_forces_at_classical_thermal_displacements_percent_of_harmonic": 16, "four_phonon_percent_of_heat_carrying_phonons_scattering": 8, "tunnelling_percent_of_conductivity": 1}, "measured": ["Measured on CdP2 (P43212): thermal conductivity 15 W/(m K) (single crystal, 300 K)."], "ground_state": {"method": "r²SCAN", "program": "dft", "energy_above_hull_meV_per_atom": 20, "magnetic_order": "none"}, "notes_on_the_results": {"notes": ["The conductivity would be 9% higher without four-phonon scattering, and 1% lower in the relaxation-time approximation.", "Our own correction for the longest sound waves, which phono3py's mesh samples poorly, gives 13% of the conductivity.", "By the fitted force constants, the lowest optical mode at Γ is 66 cm⁻¹, moving the atoms mostly perpendicular to c, with 76% of its kinetic energy on Cd and 24% on P; and the lowest mode of the waves that double the cell, at the zone-boundary point q = (0, 0, 1) ≡ (1, 0, 0), is 32 cm⁻¹, moving the atoms mostly perpendicular to c, with 94% of its kinetic energy on Cd. Under 40 cm⁻¹ the fit can be off by tens of cm⁻¹, and can hide a weak instability. A mode can be low because its atoms are heavy, so these shares needn't show which atom is held most loosely.", "A separate calculation of its harmonic spectrum, by frozen waves, found no imaginary mode at its own wavevectors.", "The remaining notes are on the crystal's structure and ground state.", "The crystal lies 20 meV per atom above another structure of this formula, one from the Materials Project in space group P4_12_12.", "At its size, the gap in r²SCAN is typically 20 to 40% too narrow, by our tests, and can be under half the real one."]}, "run_times": {"this_property": ["Drawing of randomly displaced supercells: 1 s on 4 vCPUs (AMD EPYC).", "r²SCAN single point, 158 runs: from 8 s (18 atoms, 12 k-points) to 28 s (30 atoms, 12 k-points) on 4 vCPUs (AMD EPYC), summing to 46 min.", "r²SCAN single point, 2 runs (30 atoms, 3×3×3 k-mesh): 14 s each on 16 vCPUs (AMD EPYC).", "r²SCAN DFPT permittivity and Born charges with their ground state (6 atoms, 108 k-points, 9×9×9 k-mesh for the density and further k-points of its own for the field's response): 62 s on 4 vCPUs (AMD EPYC).", "phono3py and FourPhonon, phonon Boltzmann transport with three-phonon scattering and randomly sampled four-phonon processes, after a fit of force constants to given forces (6 atoms, 2,106 three-phonon q-points): 2.6 min on 16 vCPUs (AMD EPYC).", "Together these used 3.9 vCPU-hours."]}}